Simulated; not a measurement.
{"material": "amorphous Be₀.₈Hf₀.₂O₁.₂ on GaN", "family": "amorphous insulators on GaN and silicon carbide", "design": {"channel": "GaN", "host": "Be", "guest": "Hf", "share": 0.2, "nitrogen": 0}, "what": "one periodic stack of amorphous Be₀.₈Hf₀.₂O₁.₂ and GaN(0001), with two interfaces", "formula": "Be52Ga120Hf13H18N120O87", "method": "Quenched from the melt with the learned potential PET-MAD, and partly relaxed in r²SCAN with the channel's inner planes held. The barriers use this stack's line-up, HSE06 edges for the channel, and dielectric-dependent PBE0 edges for the vibrating glass. The channel is two mirrored halves, whose backs are capped with hydrogen and face each other across a gap.", "check_against_measurements": {"summary": "Barriers for holes were compared with 18 photoemission values from three groups, mostly of simple oxides on GaN. A change of insulator within one group's values was 0.63 eV off, against 1.03 eV for predicting no change, but among the metal oxides alone it was hardly better than predicting no change. Barriers for electrons failed the same check (1.6 eV off, no better than no change), and oxynitrides, the interface's own dipole and the other properties are unchecked.", "properties": {"barrier for holes": {"bar": "missed, with an error in a change of 0.63 eV, where 0.5 was allowed and predicting no change gives 1.03", "least_change_taken_as_resolved": "0.65 eV"}}, "failed": {"barrier for electrons": "an error in a change of 1.63 eV, against a bar of 0.50 and 1.60 for predicting no change"}}, "known_limit": "Against 12 measured cases on GaN and SiC, ten of this method's conduction edges were within about 0.8 eV, as often high as low. MgO's was about 3 eV too low, and that of an oxide of Al and Ti 1.5 eV too high. So a change in the barrier for electrons between insulators was no better than predicting none.", "caveats": ["By our own rule, a cell is partly crystallised if its cations' strongest Bragg peak is over half a perfect crystal's. Glassy ones have 0.15 to 0.4 of it, and some lie between.", "The hybrid's gaps of these glasses can miss those of real films by about 2 eV either way. Silica's is 9.9 eV against a measured 8.9 (Afanas'ev and Stesmans, 2000), and MgO's barriers on GaN are 2.3 eV for holes and 0.1 for electrons, against a measured 1.2 and 2.8 (Supardan and colleagues, 2019)."], "quench_ps": 13.8, "partly_crystallised": false, "strongest_bragg_peak_of_the_cations": 0.163, "barriers_ev": {"electrons": 2.326, "holes": 1.935}, "r2scan_gap_at_one_k_point_ev": 2.235, "largest_force_left_ev_angstrom": 0.079, "structure_from_learned_potential": {"lattice_angstrom": [[9.567, 5.524, 0.0], [-9.567, 5.524, 0.0], [0.0, 0.0, 45.044]], "sites_fractional": [["Ga", 0.0069, 0.5, 0.6237], ["Ga", 0.1671, 0.8294, 0.6187], ["Ga", 0.0091, 0.9935, 0.6218], ["Ga", 0.1549, 0.3172, 0.6255], ["Ga", 0.3365, 0.6637, 0.621], ["Ga", 0.3376, 0.1647, 0.6228], ["Ga", 0.4841, 0.4866, 0.6239], ["Ga", 0.6714, 0.827, 0.6229], ["Ga", 0.4938, 0.9948, 0.6213], ["Ga", 0.6771, 0.3355, 0.6248], ["Ga", 0.8352, 0.664, 0.6208], ["Ga", 0.8208, 0.1512, 0.625], ["N", 0.1703, 0.6629, 0.6074], ["N", 0.3323, 0.999, 0.6069], ["N", 0.1711, 0.1647, 0.6086], ["N", 0.3212, 0.489, 0.6083], ["N", 0.5055, 0.8313, 0.6087], ["N", 0.5062, 0.332, 0.6104], ["N", 0.6585, 0.6535, 0.6095], ["N", 0.8398, 0.9956, 0.6094], ["N", 0.6629, 0.1638, 0.6092], ["N", 0.8403, 0.4996, 0.6086], ["N", 0.9998, 0.8282, 0.6059], ["N", 0.9904, 0.3231, 0.6105], ["Ga", 0.1666, 0.6652, 0.5646], ["Ga", 0.3335, 0.0007, 0.5643], ["Ga", 0.1676, 0.1673, 0.5654], ["Ga", 0.3313, 0.4977, 0.5653], ["Ga", 0.501, 0.8332, 0.5652], ["Ga", 0.5016, 0.3335, 0.5661], ["Ga", 0.665, 0.6645, 0.5656], ["Ga", 0.8346, 0.0001, 0.5657], ["Ga", 0.6669, 0.1672, 0.5657], ["Ga", 0.8345, 0.4996, 0.5654], ["Ga", 0.9998, 0.8332, 0.5638], ["Ga", 0.9988, 0.3317, 0.5665], ["N", 0.0, 0.5, 0.551], ["N", 0.1667, 0.8333, 0.551], ["N", 0.0, 0.0, 0.551], ["N", 0.1667, 0.3333, 0.551], ["N", 0.3333, 0.6667, 0.551], ["N", 0.3333, 0.1667, 0.551], ["N", 0.5, 0.5, 0.551], ["N", 0.6667, 0.8333, 0.551], ["N", 0.5, 0.0, 0.551], ["N", 0.6667, 0.3333, 0.551], ["N", 0.8333, 0.6667, 0.551], ["N", 0.8333, 0.1667, 0.551], ["Ga", 0.0, 0.5, 0.5076], ["Ga", 0.1667, 0.8333, 0.5076], ["Ga", 0.0, 0.0, 0.5076], ["Ga", 0.1667, 0.3333, 0.5076], ["Ga", 0.3333, 0.6667, 0.5076], ["Ga", 0.3333, 0.1667, 0.5076], ["Ga", 0.5, 0.5, 0.5076], ["Ga", 0.6667, 0.8333, 0.5076], ["Ga", 0.5, 0.0, 0.5076], ["Ga", 0.6667, 0.3333, 0.5076], ["Ga", 0.8333, 0.6667, 0.5076], ["Ga", 0.8333, 0.1667, 0.5076], ["N", 0.1667, 0.6667, 0.4934], ["N", 0.3333, 1.0, 0.4934], ["N", 0.1667, 0.1667, 0.4934], ["N", 0.3333, 0.5, 0.4934], ["N", 0.5, 0.8333, 0.4934], ["N", 0.5, 0.3333, 0.4934], ["N", 0.6667, 0.6667, 0.4934], ["N", 0.8333, 1.0, 0.4934], ["N", 0.6667, 0.1667, 0.4934], ["N", 0.8333, 0.5, 0.4934], ["N", 0.0, 0.8333, 0.4934], ["N", 1.0, 0.3333, 0.4934], ["Ga", 0.1667, 0.6667, 0.4499], ["Ga", 0.3333, 1.0, 0.4499], ["Ga", 0.1667, 0.1667, 0.4499], ["Ga", 0.3333, 0.5, 0.4499], ["Ga", 0.5, 0.8333, 0.4499], ["Ga", 0.5, 0.3333, 0.4499], ["Ga", 0.6667, 0.6667, 0.4499], ["Ga", 0.8333, 1.0, 0.4499], ["Ga", 0.6667, 0.1667, 0.4499], ["Ga", 0.8333, 0.5, 0.4499], ["Ga", 0.0, 0.8333, 0.4499], ["Ga", 1.0, 0.3333, 0.4499], ["N", 0.0, 0.5, 0.4357], ["N", 0.1667, 0.8333, 0.4357], ["N", 0.0, 0.0, 0.4357], ["N", 0.1667, 0.3333, 0.4357], ["N", 0.3333, 0.6667, 0.4357], ["N", 0.3333, 0.1667, 0.4357], ["N", 0.5, 0.5, 0.4357], ["N", 0.6667, 0.8333, 0.4357], ["N", 0.5, 0.0, 0.4357], ["N", 0.6667, 0.3333, 0.4357], ["N", 0.8333, 0.6667, 0.4357], ["N", 0.8333, 0.1667, 0.4357], ["Ga", 0.0, 0.5, 0.3923], ["Ga", 0.1667, 0.8333, 0.3923], ["Ga", 0.0, 0.0, 0.3923], ["Ga", 0.1667, 0.3333, 0.3923], ["Ga", 0.3333, 0.6667, 0.3923], ["Ga", 0.3333, 0.1667, 0.3923], ["Ga", 0.5, 0.5, 0.3923], ["Ga", 0.6667, 0.8333, 0.3923], ["Ga", 0.5, 0.0, 0.3923], ["Ga", 0.6667, 0.3333, 0.3923], ["Ga", 0.8333, 0.6667, 0.3923], ["Ga", 0.8333, 0.1667, 0.3923], ["N", 0.1667, 0.6667, 0.378], ["N", 0.3333, 1.0, 0.378], ["N", 0.1667, 0.1667, 0.378], ["N", 0.3333, 0.5, 0.378], ["N", 0.5, 0.8333, 0.378], ["N", 0.5, 0.3333, 0.378], ["N", 0.6667, 0.6667, 0.378], ["N", 0.8333, 1.0, 0.378], ["N", 0.6667, 0.1667, 0.378], ["N", 0.8333, 0.5, 0.378], ["N", 0.0, 0.8333, 0.378], ["N", 1.0, 0.3333, 0.378], ["H", 0.3333, 1.0, 0.3554], ["H", 0.1667, 0.1667, 0.3554], ["H", 0.3333, 0.5, 0.3554], ["H", 0.5, 0.8333, 0.3554], ["H", 0.6667, 0.6667, 0.3554], ["H", 0.6667, 0.1667, 0.3554], ["H", 0.8333, 0.5, 0.3554], ["H", 0.0, 0.8333, 0.3554], ["H", 1.0, 0.3333, 0.3554], ["Ga", 0.0019, 0.5081, 0.9992], ["Ga", 0.164, 0.8347, 0.9998], ["Ga", 0.0004, 0.0067, 0.9999], ["Ga", 0.1685, 0.3363, 0.9995], ["Ga", 0.3309, 0.6655, 0.0023], ["Ga", 0.3401, 0.1709, 0.9985], ["Ga", 0.5041, 0.4974, 0.0009], ["Ga", 0.6611, 0.8379, 0.0012], ["Ga", 0.4908, 0.995, 0.9989], ["Ga", 0.6717, 0.3369, 0.9971], ["Ga", 0.8375, 0.6707, 0.0029], ["Ga", 0.8372, 0.1791, 0.9963], ["N", 0.1656, 0.6695, 0.0156], ["N", 0.3293, 0.0019, 0.0141], ["N", 0.1725, 0.172, 0.0135], ["N", 0.3377, 0.5001, 0.0139], ["N", 0.4958, 0.8339, 0.0154], ["N", 0.5052, 0.3335, 0.0143], ["N", 0.6674, 0.6709, 0.014], ["N", 0.8311, 0.0073, 0.0126], ["N", 0.6635, 0.1647, 0.0116], ["N", 0.8318, 0.5009, 0.0151], ["N", 0.002, 0.8413, 0.0146], ["N", 0.0038, 0.3399, 0.0133], ["Ga", 0.1657, 0.6668, 0.058], ["Ga", 0.3328, 0.0004, 0.0572], ["Ga", 0.1685, 0.1677, 0.0571], ["Ga", 0.3338, 0.4996, 0.0576], ["Ga", 0.4994, 0.8339, 0.0582], ["Ga", 0.5011, 0.3327, 0.0573], ["Ga", 0.6666, 0.6671, 0.0577], ["Ga", 0.8332, 0.0019, 0.0568], ["Ga", 0.6664, 0.1664, 0.0561], ["Ga", 0.8327, 0.4989, 0.0578], ["Ga", 0.0013, 0.8351, 0.0579], ["Ga", 0.0003, 0.3342, 0.0569], ["N", 0.0, 0.5, 0.0719], ["N", 0.1667, 0.8333, 0.0719], ["N", 0.0, 0.0, 0.0719], ["N", 0.1667, 0.3333, 0.0719], ["N", 0.3333, 0.6667, 0.0719], ["N", 0.3333, 0.1667, 0.0719], ["N", 0.5, 0.5, 0.0719], ["N", 0.6667, 0.8333, 0.0719], ["N", 0.5, 0.0, 0.0719], ["N", 0.6667, 0.3333, 0.0719], ["N", 0.8333, 0.6667, 0.0719], ["N", 0.8333, 0.1667, 0.0719], ["Ga", 0.0, 0.5, 0.1153], ["Ga", 0.1667, 0.8333, 0.1153], ["Ga", 0.0, 0.0, 0.1153], ["Ga", 0.1667, 0.3333, 0.1153], ["Ga", 0.3333, 0.6667, 0.1153], ["Ga", 0.3333, 0.1667, 0.1153], ["Ga", 0.5, 0.5, 0.1153], ["Ga", 0.6667, 0.8333, 0.1153], ["Ga", 0.5, 0.0, 0.1153], ["Ga", 0.6667, 0.3333, 0.1153], ["Ga", 0.8333, 0.6667, 0.1153], ["Ga", 0.8333, 0.1667, 0.1153], ["N", 0.1667, 0.6667, 0.1295], ["N", 0.3333, 1.0, 0.1295], ["N", 0.1667, 0.1667, 0.1295], ["N", 0.3333, 0.5, 0.1295], ["N", 0.5, 0.8333, 0.1295], ["N", 0.5, 0.3333, 0.1295], ["N", 0.6667, 0.6667, 0.1295], ["N", 0.8333, 1.0, 0.1295], ["N", 0.6667, 0.1667, 0.1295], ["N", 0.8333, 0.5, 0.1295], ["N", 0.0, 0.8333, 0.1295], ["N", 1.0, 0.3333, 0.1295], ["Ga", 0.1667, 0.6667, 0.173], ["Ga", 0.3333, 1.0, 0.173], ["Ga", 0.1667, 0.1667, 0.173], ["Ga", 0.3333, 0.5, 0.173], ["Ga", 0.5, 0.8333, 0.173], ["Ga", 0.5, 0.3333, 0.173], ["Ga", 0.6667, 0.6667, 0.173], ["Ga", 0.8333, 1.0, 0.173], ["Ga", 0.6667, 0.1667, 0.173], ["Ga", 0.8333, 0.5, 0.173], ["Ga", 0.0, 0.8333, 0.173], ["Ga", 1.0, 0.3333, 0.173], ["N", 0.0, 0.5, 0.1872], ["N", 0.1667, 0.8333, 0.1872], ["N", 0.0, 0.0, 0.1872], ["N", 0.1667, 0.3333, 0.1872], ["N", 0.3333, 0.6667, 0.1872], ["N", 0.3333, 0.1667, 0.1872], ["N", 0.5, 0.5, 0.1872], ["N", 0.6667, 0.8333, 0.1872], ["N", 0.5, 0.0, 0.1872], ["N", 0.6667, 0.3333, 0.1872], ["N", 0.8333, 0.6667, 0.1872], ["N", 0.8333, 0.1667, 0.1872], ["Ga", 0.0, 0.5, 0.2306], ["Ga", 0.1667, 0.8333, 0.2306], ["Ga", 0.0, 0.0, 0.2306], ["Ga", 0.1667, 0.3333, 0.2306], ["Ga", 0.3333, 0.6667, 0.2306], ["Ga", 0.3333, 0.1667, 0.2306], ["Ga", 0.5, 0.5, 0.2306], ["Ga", 0.6667, 0.8333, 0.2306], ["Ga", 0.5, 0.0, 0.2306], ["Ga", 0.6667, 0.3333, 0.2306], ["Ga", 0.8333, 0.6667, 0.2306], ["Ga", 0.8333, 0.1667, 0.2306], ["N", 0.1667, 0.6667, 0.2448], ["N", 0.3333, 1.0, 0.2448], ["N", 0.1667, 0.1667, 0.2448], ["N", 0.3333, 0.5, 0.2448], ["N", 0.5, 0.8333, 0.2448], ["N", 0.5, 0.3333, 0.2448], ["N", 0.6667, 0.6667, 0.2448], ["N", 0.8333, 1.0, 0.2448], ["N", 0.6667, 0.1667, 0.2448], ["N", 0.8333, 0.5, 0.2448], ["N", 0.0, 0.8333, 0.2448], ["N", 1.0, 0.3333, 0.2448], ["H", 0.3333, 1.0, 0.2675], ["H", 0.1667, 0.1667, 0.2675], ["H", 0.3333, 0.5, 0.2675], ["H", 0.5, 0.8333, 0.2675], ["H", 0.6667, 0.6667, 0.2675], ["H", 0.6667, 0.1667, 0.2675], ["H", 0.8333, 0.5, 0.2675], ["H", 0.0, 0.8333, 0.2675], ["H", 1.0, 0.3333, 0.2675], ["Hf", 0.8316, 0.3949, 0.8679], ["Be", 0.3726, 0.6637, 0.9018], ["O", 0.7045, 0.815, 0.6629], ["Be", 0.2829, 0.5143, 0.9466], ["O", 0.4254, 0.0545, 0.9103], ["Hf", 0.7232, 0.7626, 0.7801], ["O", 0.6516, 0.2106, 0.8761], ["O", 0.3477, 0.7715, 0.7879], ["O", 0.3426, 0.164, 0.6643], ["Be", 0.5475, 0.9191, 0.736], ["O", 0.735, 0.3664, 0.6644], ["Be", 0.8802, 0.6681, 0.7207], ["O", 0.2011, 0.1197, 0.7693], ["O", 0.5576, 0.7166, 0.8077], ["Be", 0.3333, 0.9007, 0.7721], ["Hf", 0.857, 0.6866, 0.8778], ["O", 0.2469, 0.2881, 0.885], ["Be", 0.3572, 0.2585, 0.7591], ["O", 0.3741, 0.539, 0.919], ["Be", 0.7765, 0.7433, 0.6784], ["Be", 0.5381, 0.338, 0.9457], ["Be", 0.2839, 0.7811, 0.9547], ["O", 0.0848, 0.5428, 0.7799], ["O", 0.2664, 0.7393, 0.7018], ["O", 0.0081, 0.0541, 0.9609], ["O", 0.9143, 0.4196, 0.9072], ["Hf", 0.9157, 0.3437, 0.7926], ["O", 0.2904, 0.6434, 0.9618], ["O", 0.7062, 0.8481, 0.9095], ["O", 0.8711, 0.2482, 0.9569], ["O", 0.3511, 0.5765, 0.764], ["Be", 0.3208, 0.5117, 0.7291], ["Hf", 0.1055, 0.9729, 0.7383], ["O", 0.4553, 0.3708, 0.7839], ["O", 0.0119, 0.7055, 0.8068], ["O", 0.4208, 0.202, 0.7327], ["O", 0.9625, 0.6728, 0.9129], ["O", 0.0411, 0.5083, 0.6649], ["Be", 0.3548, 0.1066, 0.8182], ["O", 0.1944, 0.3579, 0.9572], ["Be", 0.2123, 0.0422, 0.6798], ["O", 0.3893, 0.1979, 0.958], ["O", 0.6072, 0.872, 0.7637], ["Hf", 0.5949, 0.4148, 0.8181], ["Hf", 0.683, 0.6747, 0.9436], ["O", 0.1881, 0.0649, 0.9186], ["O", 0.9157, 0.3052, 0.6993], ["O", 0.9186, 0.9353, 0.7525], ["O", 0.7351, 0.6164, 0.8026], ["O", 0.5428, 0.4881, 0.9595], ["Be", 0.8563, 0.9622, 0.9013], ["Be", 0.4455, 0.4893, 0.7645], ["O", 0.6562, 0.039, 0.9322], ["Be", 0.6052, 0.606, 0.7186], ["O", 0.2424, 0.1459, 0.8292], ["O", 0.7187, 0.487, 0.8599], ["O", 0.9841, 0.6039, 0.8621], ["O", 0.3448, 0.6551, 0.6622], ["Be", 0.8595, 0.4796, 0.7409], ["Be", 0.061, 0.3461, 0.6862], ["Be", 0.4303, 0.7445, 0.6955], ["Be", 0.9086, 0.1611, 0.8508], ["O", 0.0244, 0.2431, 0.7886], ["Be", 0.5352, 0.202, 0.8976], ["O", 0.4872, 0.4798, 0.8438], ["O", 0.7975, 0.4298, 0.8076], ["O", 0.0304, 0.7901, 0.709], ["Be", 0.0581, 0.6846, 0.7748], ["Be", 0.0225, 0.8077, 0.6727], ["O", 0.0414, 0.1581, 0.8459], ["O", 0.4521, 0.8273, 0.9125], ["O", 0.206, 0.4689, 0.7], ["Be", 0.8493, 0.242, 0.7288], ["Be", 0.2441, 0.6113, 0.7789], ["Be", 0.6077, 0.8809, 0.9292], ["Be", 0.4045, 0.0598, 0.7277], ["Hf", 0.3877, 0.3078, 0.6984], ["Hf", 0.0628, 0.1013, 0.8035], ["O", 0.8414, 0.3422, 0.7517], ["Hf", 0.314, 0.8435, 0.8788], ["O", 0.1638, 0.8252, 0.6592], ["Be", 0.0416, 0.5908, 0.9001], ["O", 0.6834, 0.3451, 0.9554], ["O", 0.7649, 0.0242, 0.8511], ["Be", 0.5809, 0.9932, 0.6761], ["Be", 0.333, 0.0995, 0.9304], ["Hf", 0.4423, 0.4471, 0.8885], ["O", 0.8562, 0.701, 0.9616], ["O", 0.3289, 0.9746, 0.8017], ["Be", 0.3409, 0.8521, 0.8184], ["Be", 0.1922, 0.5955, 0.6824], ["O", 0.8918, 0.018, 0.6978], ["O", 0.4469, 0.9649, 0.6616], ["Be", 0.1837, 0.8017, 0.7194], ["O", 0.721, 0.1334, 0.7961], ["O", 0.6223, 0.8017, 0.9607], ["Be", 0.0795, 0.6885, 0.8349], ["O", 0.5181, 0.208, 0.8258], ["Be", 0.6352, 0.7407, 0.8837], ["O", 0.1471, 0.792, 0.9591], ["Be", 0.9874, 0.6742, 0.9484], ["Be", 0.4715, 0.742, 0.7823], ["Be", 0.8525, 0.3839, 0.9452], ["Hf", 0.1063, 0.1849, 0.9301], ["O", 0.9018, 0.6186, 0.7573], ["O", 0.8685, 0.9277, 0.8093], ["O", 0.3409, 0.3791, 0.7364], ["O", 0.8489, 0.5099, 0.7078], ["Be", 0.191, 0.2011, 0.8561], ["O", 0.3936, 0.4339, 0.6618], ["Be", 0.3594, 0.5356, 0.6789], ["Be", 0.7588, 0.9587, 0.6789], ["O", 0.2085, 0.6524, 0.8983], ["Be", 0.3003, 0.8754, 0.6783], ["O", 0.4667, 0.9297, 0.8447], ["O", 0.9181, 0.1195, 0.9102], ["O", 0.1621, 0.1191, 0.7059], ["O", 0.5635, 0.8956, 0.7025], ["Be", 0.8103, 0.1379, 0.9322], ["O", 0.1749, 0.8265, 0.7547], ["O", 0.7649, 0.7086, 0.7112], ["O", 0.7212, 0.7574, 0.8542], ["O", 0.8888, 0.2869, 0.8406], ["O", 0.7915, 0.0927, 0.7415], ["O", 0.0784, 0.2439, 0.6638], ["O", 0.9455, 0.8998, 0.8899], ["O", 0.4768, 0.663, 0.8729], ["O", 0.5942, 0.6073, 0.7533], ["Be", 0.1018, 0.9463, 0.8967], ["O", 0.6654, 0.6119, 0.9013], ["O", 0.2782, 0.9692, 0.7052], ["O", 0.5096, 0.3224, 0.9085], ["O", 0.4178, 0.9286, 0.9615], ["Be", 0.892, 0.4203, 0.6835], ["O", 0.7239, 0.0594, 0.6606], ["O", 0.5854, 0.456, 0.7006], ["Be", 0.5425, 0.6494, 0.8405], ["Be", 0.7105, 0.4483, 0.6893], ["O", 0.057, 0.9802, 0.6619], ["O", 0.4545, 0.9779, 0.7461], ["Be", 0.7845, 0.903, 0.8389], ["Hf", 0.6341, 0.1034, 0.837], ["O", 0.965, 0.5253, 0.9602], ["Be", 0.8607, 0.5925, 0.7965], ["Be", 0.8632, 0.0116, 0.7307], ["O", 0.4567, 0.6199, 0.7071], ["O", 0.1712, 0.8936, 0.8762], ["Be", 0.0379, 0.0974, 0.6818], ["Be", 0.4957, 0.9843, 0.9308], ["O", 0.2319, 0.7408, 0.8397], ["Be", 0.7061, 0.0383, 0.7706], ["O", 0.8694, 0.7004, 0.6607]]}, "structure_after_r2scan": {"lattice_angstrom": [[9.567, 5.524, 0.0], [-9.567, 5.524, 0.0], [0.0, 0.0, 45.044]], "sites_fractional": [["Ga", 0.0068, 0.5002, 0.6238], ["Ga", 0.1669, 0.8293, 0.6191], ["Ga", 0.0097, 0.9941, 0.6222], ["Ga", 0.1542, 0.317, 0.6255], ["Ga", 0.3365, 0.664, 0.6212], ["Ga", 0.3376, 0.165, 0.6232], ["Ga", 0.484, 0.4872, 0.624], ["Ga", 0.6711, 0.827, 0.6229], ["Ga", 0.4934, 0.9949, 0.6217], ["Ga", 0.6772, 0.3362, 0.6251], ["Ga", 0.8352, 0.6646, 0.6211], ["Ga", 0.8198, 0.1514, 0.6249], ["N", 0.1704, 0.6633, 0.6076], ["N", 0.3319, 0.9991, 0.6071], ["N", 0.1713, 0.1649, 0.6087], ["N", 0.321, 0.4892, 0.6085], ["N", 0.5054, 0.8317, 0.6089], ["N", 0.506, 0.3325, 0.6106], ["N", 0.6587, 0.6539, 0.6096], ["N", 0.8398, 0.9959, 0.6096], ["N", 0.6622, 0.1641, 0.6093], ["N", 0.8404, 0.5003, 0.6088], ["N", 0.0001, 0.8287, 0.6062], ["N", 0.9901, 0.3234, 0.6106], ["Ga", 0.1667, 0.6654, 0.5647], ["Ga", 0.3335, 0.0008, 0.5645], ["Ga", 0.1676, 0.1673, 0.5655], ["Ga", 0.3311, 0.4978, 0.5654], ["Ga", 0.501, 0.8333, 0.5653], ["Ga", 0.5016, 0.3336, 0.5662], ["Ga", 0.665, 0.6645, 0.5657], ["Ga", 0.8347, 0.0002, 0.5658], ["Ga", 0.6666, 0.1671, 0.5658], ["Ga", 0.8345, 0.4998, 0.5655], ["Ga", 0.9998, 0.8333, 0.564], ["Ga", 0.9986, 0.3318, 0.5665], ["N", 0.0, 0.5, 0.551], ["N", 0.1667, 0.8333, 0.551], ["N", 0.0, 0.0, 0.551], ["N", 0.1667, 0.3333, 0.551], ["N", 0.3333, 0.6667, 0.551], ["N", 0.3333, 0.1667, 0.551], ["N", 0.5, 0.5, 0.551], ["N", 0.6667, 0.8333, 0.551], ["N", 0.5, 0.0, 0.551], ["N", 0.6667, 0.3333, 0.551], ["N", 0.8333, 0.6667, 0.551], ["N", 0.8333, 0.1667, 0.551], ["Ga", 0.0, 0.5, 0.5076], ["Ga", 0.1667, 0.8333, 0.5076], ["Ga", 0.0, 0.0, 0.5076], ["Ga", 0.1667, 0.3333, 0.5076], ["Ga", 0.3333, 0.6667, 0.5076], ["Ga", 0.3333, 0.1667, 0.5076], ["Ga", 0.5, 0.5, 0.5076], ["Ga", 0.6667, 0.8333, 0.5076], ["Ga", 0.5, 0.0, 0.5076], ["Ga", 0.6667, 0.3333, 0.5076], ["Ga", 0.8333, 0.6667, 0.5076], ["Ga", 0.8333, 0.1667, 0.5076], ["N", 0.1667, 0.6667, 0.4934], ["N", 0.3333, 1.0, 0.4934], ["N", 0.1667, 0.1667, 0.4934], ["N", 0.3333, 0.5, 0.4934], ["N", 0.5, 0.8333, 0.4934], ["N", 0.5, 0.3333, 0.4934], ["N", 0.6667, 0.6667, 0.4934], ["N", 0.8333, 1.0, 0.4934], ["N", 0.6667, 0.1667, 0.4934], ["N", 0.8333, 0.5, 0.4934], ["N", 0.0, 0.8333, 0.4934], ["N", 1.0, 0.3333, 0.4934], ["Ga", 0.1667, 0.6667, 0.4499], ["Ga", 0.3333, 1.0, 0.4499], ["Ga", 0.1667, 0.1667, 0.4499], ["Ga", 0.3333, 0.5, 0.4499], ["Ga", 0.5, 0.8333, 0.4499], ["Ga", 0.5, 0.3333, 0.4499], ["Ga", 0.6667, 0.6667, 0.4499], ["Ga", 0.8333, 1.0, 0.4499], ["Ga", 0.6667, 0.1667, 0.4499], ["Ga", 0.8333, 0.5, 0.4499], ["Ga", 0.0, 0.8333, 0.4499], ["Ga", 1.0, 0.3333, 0.4499], ["N", 0.0, 0.5, 0.4357], ["N", 0.1667, 0.8333, 0.4357], ["N", 0.0, 0.0, 0.4357], ["N", 0.1667, 0.3333, 0.4357], ["N", 0.3333, 0.6667, 0.4357], ["N", 0.3333, 0.1667, 0.4357], ["N", 0.5, 0.5, 0.4357], ["N", 0.6667, 0.8333, 0.4357], ["N", 0.5, 0.0, 0.4357], ["N", 0.6667, 0.3333, 0.4357], ["N", 0.8333, 0.6667, 0.4357], ["N", 0.8333, 0.1667, 0.4357], ["Ga", 0.0, 0.5, 0.3923], ["Ga", 0.1667, 0.8333, 0.3923], ["Ga", 0.0, 0.0, 0.3923], ["Ga", 0.1667, 0.3333, 0.3923], ["Ga", 0.3333, 0.6667, 0.3923], ["Ga", 0.3333, 0.1667, 0.3923], ["Ga", 0.5, 0.5, 0.3923], ["Ga", 0.6667, 0.8333, 0.3923], ["Ga", 0.5, 0.0, 0.3923], ["Ga", 0.6667, 0.3333, 0.3923], ["Ga", 0.8333, 0.6667, 0.3923], ["Ga", 0.8333, 0.1667, 0.3923], ["N", 0.1667, 0.6667, 0.378], ["N", 0.3333, 1.0, 0.378], ["N", 0.1667, 0.1667, 0.378], ["N", 0.3333, 0.5, 0.378], ["N", 0.5, 0.8333, 0.378], ["N", 0.5, 0.3333, 0.378], ["N", 0.6667, 0.6667, 0.378], ["N", 0.8333, 1.0, 0.378], ["N", 0.6667, 0.1667, 0.378], ["N", 0.8333, 0.5, 0.378], ["N", 0.0, 0.8333, 0.378], ["N", 1.0, 0.3333, 0.378], ["H", 0.3333, 1.0, 0.3554], ["H", 0.1667, 0.1667, 0.3554], ["H", 0.3333, 0.5, 0.3554], ["H", 0.5, 0.8333, 0.3554], ["H", 0.6667, 0.6667, 0.3554], ["H", 0.6667, 0.1667, 0.3554], ["H", 0.8333, 0.5, 0.3554], ["H", 0.0, 0.8333, 0.3554], ["H", 1.0, 0.3333, 0.3554], ["Ga", 0.0012, 0.5092, 0.9993], ["Ga", 0.1639, 0.836, 0.9999], ["Ga", 0.0003, 0.0081, 0.0001], ["Ga", 0.1683, 0.337, 0.9995], ["Ga", 0.3304, 0.6663, 0.0024], ["Ga", 0.3401, 0.1721, 0.9988], ["Ga", 0.5043, 0.4987, 0.0011], ["Ga", 0.661, 0.8389, 0.0016], ["Ga", 0.4902, 0.9956, 0.999], ["Ga", 0.6708, 0.3376, 0.9975], ["Ga", 0.837, 0.6717, 0.0031], ["Ga", 0.837, 0.1804, 0.9964], ["N", 0.1654, 0.6706, 0.0157], ["N", 0.3292, 0.003, 0.0142], ["N", 0.1725, 0.1731, 0.0135], ["N", 0.3375, 0.5011, 0.0139], ["N", 0.4954, 0.8345, 0.0155], ["N", 0.505, 0.3348, 0.0145], ["N", 0.6672, 0.672, 0.0144], ["N", 0.8309, 0.0083, 0.0128], ["N", 0.663, 0.1654, 0.0117], ["N", 0.8315, 0.5019, 0.0152], ["N", 0.0019, 0.8425, 0.0147], ["N", 0.0038, 0.3411, 0.0133], ["Ga", 0.1655, 0.6668, 0.058], ["Ga", 0.3327, 0.0005, 0.0573], ["Ga", 0.1685, 0.1679, 0.0571], ["Ga", 0.3337, 0.4997, 0.0576], ["Ga", 0.4993, 0.834, 0.0582], ["Ga", 0.5011, 0.3328, 0.0574], ["Ga", 0.6665, 0.6672, 0.0579], ["Ga", 0.8332, 0.0021, 0.0568], ["Ga", 0.6662, 0.1664, 0.0561], ["Ga", 0.8326, 0.4991, 0.0578], ["Ga", 0.0014, 0.8353, 0.0579], ["Ga", 0.0003, 0.3344, 0.0569], ["N", 0.0, 0.5, 0.0719], ["N", 0.1667, 0.8333, 0.0719], ["N", 0.0, 0.0, 0.0719], ["N", 0.1667, 0.3333, 0.0719], ["N", 0.3333, 0.6667, 0.0719], ["N", 0.3333, 0.1667, 0.0719], ["N", 0.5, 0.5, 0.0719], ["N", 0.6667, 0.8333, 0.0719], ["N", 0.5, 0.0, 0.0719], ["N", 0.6667, 0.3333, 0.0719], ["N", 0.8333, 0.6667, 0.0719], ["N", 0.8333, 0.1667, 0.0719], ["Ga", 0.0, 0.5, 0.1153], ["Ga", 0.1667, 0.8333, 0.1153], ["Ga", 0.0, 0.0, 0.1153], ["Ga", 0.1667, 0.3333, 0.1153], ["Ga", 0.3333, 0.6667, 0.1153], ["Ga", 0.3333, 0.1667, 0.1153], ["Ga", 0.5, 0.5, 0.1153], ["Ga", 0.6667, 0.8333, 0.1153], ["Ga", 0.5, 0.0, 0.1153], ["Ga", 0.6667, 0.3333, 0.1153], ["Ga", 0.8333, 0.6667, 0.1153], ["Ga", 0.8333, 0.1667, 0.1153], ["N", 0.1667, 0.6667, 0.1295], ["N", 0.3333, 1.0, 0.1295], ["N", 0.1667, 0.1667, 0.1295], ["N", 0.3333, 0.5, 0.1295], ["N", 0.5, 0.8333, 0.1295], ["N", 0.5, 0.3333, 0.1295], ["N", 0.6667, 0.6667, 0.1295], ["N", 0.8333, 1.0, 0.1295], ["N", 0.6667, 0.1667, 0.1295], ["N", 0.8333, 0.5, 0.1295], ["N", 0.0, 0.8333, 0.1295], ["N", 1.0, 0.3333, 0.1295], ["Ga", 0.1667, 0.6667, 0.173], ["Ga", 0.3333, 1.0, 0.173], ["Ga", 0.1667, 0.1667, 0.173], ["Ga", 0.3333, 0.5, 0.173], ["Ga", 0.5, 0.8333, 0.173], ["Ga", 0.5, 0.3333, 0.173], ["Ga", 0.6667, 0.6667, 0.173], ["Ga", 0.8333, 1.0, 0.173], ["Ga", 0.6667, 0.1667, 0.173], ["Ga", 0.8333, 0.5, 0.173], ["Ga", 0.0, 0.8333, 0.173], ["Ga", 1.0, 0.3333, 0.173], ["N", 0.0, 0.5, 0.1872], ["N", 0.1667, 0.8333, 0.1872], ["N", 0.0, 0.0, 0.1872], ["N", 0.1667, 0.3333, 0.1872], ["N", 0.3333, 0.6667, 0.1872], ["N", 0.3333, 0.1667, 0.1872], ["N", 0.5, 0.5, 0.1872], ["N", 0.6667, 0.8333, 0.1872], ["N", 0.5, 0.0, 0.1872], ["N", 0.6667, 0.3333, 0.1872], ["N", 0.8333, 0.6667, 0.1872], ["N", 0.8333, 0.1667, 0.1872], ["Ga", 0.0, 0.5, 0.2306], ["Ga", 0.1667, 0.8333, 0.2306], ["Ga", 0.0, 0.0, 0.2306], ["Ga", 0.1667, 0.3333, 0.2306], ["Ga", 0.3333, 0.6667, 0.2306], ["Ga", 0.3333, 0.1667, 0.2306], ["Ga", 0.5, 0.5, 0.2306], ["Ga", 0.6667, 0.8333, 0.2306], ["Ga", 0.5, 0.0, 0.2306], ["Ga", 0.6667, 0.3333, 0.2306], ["Ga", 0.8333, 0.6667, 0.2306], ["Ga", 0.8333, 0.1667, 0.2306], ["N", 0.1667, 0.6667, 0.2448], ["N", 0.3333, 1.0, 0.2448], ["N", 0.1667, 0.1667, 0.2448], ["N", 0.3333, 0.5, 0.2448], ["N", 0.5, 0.8333, 0.2448], ["N", 0.5, 0.3333, 0.2448], ["N", 0.6667, 0.6667, 0.2448], ["N", 0.8333, 1.0, 0.2448], ["N", 0.6667, 0.1667, 0.2448], ["N", 0.8333, 0.5, 0.2448], ["N", 0.0, 0.8333, 0.2448], ["N", 1.0, 0.3333, 0.2448], ["H", 0.3333, 1.0, 0.2675], ["H", 0.1667, 0.1667, 0.2675], ["H", 0.3333, 0.5, 0.2675], ["H", 0.5, 0.8333, 0.2675], ["H", 0.6667, 0.6667, 0.2675], ["H", 0.6667, 0.1667, 0.2675], ["H", 0.8333, 0.5, 0.2675], ["H", 0.0, 0.8333, 0.2675], ["H", 1.0, 0.3333, 0.2675], ["Hf", 0.8294, 0.3969, 0.8679], ["Be", 0.3712, 0.6657, 0.902], ["O", 0.7056, 0.8187, 0.6632], ["Be", 0.2816, 0.515, 0.9467], ["O", 0.4227, 0.0561, 0.9106], ["Hf", 0.7232, 0.7644, 0.78], ["O", 0.6491, 0.2123, 0.8763], ["O", 0.3471, 0.7737, 0.7886], ["O", 0.3428, 0.1659, 0.6647], ["Be", 0.5432, 0.9204, 0.7369], ["O", 0.7347, 0.3678, 0.6649], ["Be", 0.8798, 0.67, 0.7208], ["O", 0.2004, 0.1221, 0.7697], ["O", 0.557, 0.7193, 0.808], ["Be", 0.3316, 0.9033, 0.7729], ["Hf", 0.8547, 0.6898, 0.8776], ["O", 0.2454, 0.2897, 0.8856], ["Be", 0.3555, 0.2607, 0.7593], ["O", 0.3738, 0.5416, 0.9193], ["Be", 0.7759, 0.7453, 0.6787], ["Be", 0.5372, 0.34, 0.946], ["Be", 0.2809, 0.78, 0.9546], ["O", 0.0846, 0.5476, 0.7805], ["O", 0.2644, 0.74, 0.7025], ["O", 0.007, 0.0592, 0.9614], ["O", 0.9085, 0.4225, 0.9075], ["Hf", 0.9153, 0.3467, 0.7932], ["O", 0.288, 0.643, 0.9621], ["O", 0.7031, 0.8503, 0.9096], ["O", 0.8681, 0.2508, 0.957], ["O", 0.3488, 0.5786, 0.764], ["Be", 0.3195, 0.5138, 0.7291], ["Hf", 0.1056, 0.9758, 0.7388], ["O", 0.4525, 0.3733, 0.7841], ["O", 0.0093, 0.7085, 0.8073], ["O", 0.4195, 0.2036, 0.7331], ["O", 0.9571, 0.6754, 0.9132], ["O", 0.0412, 0.5085, 0.6651], ["Be", 0.3537, 0.1094, 0.8186], ["O", 0.1937, 0.3586, 0.9573], ["Be", 0.2124, 0.0457, 0.6804], ["O", 0.3897, 0.1999, 0.9584], ["O", 0.6065, 0.8759, 0.7643], ["Hf", 0.5927, 0.4173, 0.8182], ["Hf", 0.6818, 0.6773, 0.9436], ["O", 0.1848, 0.0656, 0.9196], ["O", 0.9177, 0.3089, 0.7001], ["O", 0.9168, 0.9352, 0.7525], ["O", 0.7336, 0.619, 0.803], ["O", 0.5427, 0.4915, 0.9599], ["Be", 0.8517, 0.9654, 0.9007], ["Be", 0.4432, 0.4912, 0.7647], ["O", 0.6528, 0.0404, 0.9328], ["Be", 0.6042, 0.6073, 0.7189], ["O", 0.2422, 0.1487, 0.83], ["O", 0.7158, 0.4891, 0.8603], ["O", 0.9821, 0.6059, 0.8625], ["O", 0.3441, 0.6574, 0.6625], ["Be", 0.8589, 0.4817, 0.7414], ["Be", 0.0617, 0.3494, 0.6862], ["Be", 0.4297, 0.7469, 0.6961], ["Be", 0.9063, 0.1633, 0.8511], ["O", 0.0256, 0.2477, 0.7897], ["Be", 0.5327, 0.2031, 0.8977], ["O", 0.4851, 0.4819, 0.844], ["O", 0.797, 0.433, 0.8083], ["O", 0.0294, 0.7917, 0.7094], ["Be", 0.0569, 0.6868, 0.7753], ["Be", 0.0225, 0.8088, 0.6731], ["O", 0.04, 0.1609, 0.8466], ["O", 0.449, 0.8282, 0.9128], ["O", 0.2065, 0.4714, 0.7002], ["Be", 0.851, 0.2458, 0.7296], ["Be", 0.2434, 0.6147, 0.7789], ["Be", 0.6054, 0.8826, 0.9294], ["Be", 0.4038, 0.0619, 0.7278], ["Hf", 0.3868, 0.3103, 0.6987], ["Hf", 0.0623, 0.1046, 0.8043], ["O", 0.8403, 0.3445, 0.7522], ["Hf", 0.3103, 0.8447, 0.8793], ["O", 0.1628, 0.8244, 0.6596], ["Be", 0.0372, 0.5937, 0.9], ["O", 0.6821, 0.3482, 0.9559], ["O", 0.7631, 0.0258, 0.8517], ["Be", 0.5807, 0.994, 0.6768], ["Be", 0.3311, 0.102, 0.9307], ["Hf", 0.4413, 0.4494, 0.8886], ["O", 0.8537, 0.7036, 0.962], ["O", 0.3276, 0.9764, 0.8025], ["Be", 0.3393, 0.8536, 0.8191], ["Be", 0.1922, 0.5979, 0.6825], ["O", 0.8935, 0.021, 0.698], ["O", 0.4466, 0.9655, 0.662], ["Be", 0.182, 0.8033, 0.7199], ["O", 0.7209, 0.1359, 0.7966], ["O", 0.6213, 0.8031, 0.9611], ["Be", 0.0771, 0.6909, 0.8352], ["O", 0.5169, 0.2107, 0.8262], ["Be", 0.6328, 0.7413, 0.884], ["O", 0.1452, 0.7931, 0.9593], ["Be", 0.9855, 0.6771, 0.9486], ["Be", 0.472, 0.7465, 0.7829], ["Be", 0.8511, 0.3877, 0.9452], ["Hf", 0.1028, 0.1869, 0.93], ["O", 0.8998, 0.6203, 0.7577], ["O", 0.8667, 0.9302, 0.8097], ["O", 0.3393, 0.381, 0.7366], ["O", 0.849, 0.5117, 0.7082], ["Be", 0.19, 0.2041, 0.8565], ["O", 0.3974, 0.4389, 0.6623], ["Be", 0.3606, 0.539, 0.6791], ["Be", 0.7661, 0.9652, 0.6778], ["O", 0.204, 0.6541, 0.8991], ["Be", 0.2998, 0.8772, 0.6786], ["O", 0.4645, 0.9317, 0.8454], ["O", 0.9137, 0.1217, 0.9104], ["O", 0.1627, 0.1222, 0.7063], ["O", 0.559, 0.8974, 0.7036], ["Be", 0.8069, 0.1411, 0.9321], ["O", 0.1737, 0.8288, 0.7553], ["O", 0.764, 0.7103, 0.7115], ["O", 0.7189, 0.7595, 0.8545], ["O", 0.8876, 0.2893, 0.841], ["O", 0.7963, 0.0973, 0.7424], ["O", 0.08, 0.2465, 0.6642], ["O", 0.9428, 0.9033, 0.8901], ["O", 0.4744, 0.665, 0.873], ["O", 0.5921, 0.609, 0.7536], ["Be", 0.0981, 0.9481, 0.8974], ["O", 0.6632, 0.6146, 0.9014], ["O", 0.2771, 0.9709, 0.7055], ["O", 0.5086, 0.3245, 0.9088], ["O", 0.4148, 0.9277, 0.9618], ["Be", 0.8923, 0.4221, 0.6839], ["O", 0.7246, 0.0627, 0.6612], ["O", 0.5854, 0.4567, 0.7016], ["Be", 0.5403, 0.6515, 0.8407], ["Be", 0.7103, 0.4497, 0.6898], ["O", 0.0583, 0.9822, 0.6624], ["O", 0.4523, 0.9812, 0.7471], ["Be", 0.7814, 0.9049, 0.839], ["Hf", 0.6308, 0.105, 0.8374], ["O", 0.9631, 0.5285, 0.9605], ["Be", 0.8586, 0.5942, 0.7968], ["Be", 0.8629, 0.0133, 0.7309], ["O", 0.457, 0.6224, 0.7073], ["O", 0.1667, 0.893, 0.8773], ["Be", 0.0399, 0.1006, 0.6821], ["Be", 0.492, 0.9848, 0.9311], ["O", 0.2291, 0.7415, 0.8402], ["Be", 0.7078, 0.0419, 0.7711], ["O", 0.8687, 0.702, 0.6611]]}, "definitions": "The barrier for holes is the channel's valence edge less the insulator's, and that for electrons is the insulator's conduction edge less the channel's. By our own rule, the glass's valence edge passes over one filled level for every 20 anions, which in oxides usually puts it 0.2 to 0.7 eV under the highest, and with nitrogen can put it further. Its conduction edge passes over up to as many empty levels that are spread over fewer than ten atoms.", "run_times": ["r²SCAN and HSE06 on the channel's crystal (4 atoms): 11 s on 16 vCPUs (Intel Xeon).", "melt, quench and vibrations of the glass with PET-MAD, 6 runs (132 atoms): 2,787 to 2,950 s each on 4 vCPUs (AMD EPYC).", "r²SCAN relaxation of the glass in the DFT code, 6 runs (132 atoms): 144 to 952 s each on 16 vCPUs (AMD EPYC, Intel Xeon).", "levels of the glass in the DFT code, once with HSE06 and twice with dielectric-dependent PBE0, 6 runs (132 atoms): 293 to 838 s each on 16 vCPUs (AMD EPYC, Intel Xeon).", "melt and quench of the insulator on the channel with PET-MAD, 10 runs (320 atoms): 1,112 to 2,140 s each on 16 vCPUs (AMD EPYC, Intel Xeon).", "r²SCAN relaxation of the stack in the DFT code, 10 runs (410 atoms): 346 to 1,168 s each on 16 vCPUs (AMD EPYC, Intel Xeon)."]}